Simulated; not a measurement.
{"formula": "NaW2O5(AsO4)", "space_group": "P2_12_12_1", "property": "point defect", "of": {"defect": "V on W's site", "site": ["W", "4a", 0.1116, 0.1091, 0.6547]}, "method": {"name": "HSE06 supercell at one k-point, with the atoms held where r²SCAN left them after a search in PBEsol, and corrected for its size", "program": "VASP 6.6.1, with our DFT code for the band gap and the permittivities, and pydefect 0.10.1 for the correction", "known_error": "Twelve levels of V to Ni in five semiconductors, none an oxide or halide, lay 0.2 eV too near the valence band on average and up to 0.75."}, "notes": ["Where V has a partly filled d or f shell, its levels are less sure, since its structures and spins come from semilocal functionals, and a hybrid too can misplace such a shell.", "Only the nearest neighbours are listed, so longer bonds may be left out.", "In such a compound of W, HSE06's gap may be too wide as well as too narrow, and the levels' depths err with it.", "The remaining notes are on the crystal's structure and ground state.", "The gap in r²SCAN is typically 20 to 30% too narrow, by our tests."], "caution": "Some of these results are doubtful; see the notes after them.", "structure": {"cell": {"a": 4.91, "b": 8.693, "c": 16.613}, "sites": [["Na", "4a", 0.18, 0.0179, 0.3908], ["W", "4a", 0.1116, 0.1091, 0.6547], ["W", "4a", 0.1389, 0.6178, 0.4567], ["As", "4a", 0.1308, 0.2292, 0.2293], ["O", "4a", 0.0131, 0.2709, 0.1381], ["O", "4a", 0.048, 0.7514, 0.8991], ["O", "4a", 0.1048, 0.649, 0.7457], ["O", "4a", 0.1048, 0.7521, 0.1965], ["O", "4a", 0.1295, 0.4466, 0.8708], ["O", "4a", 0.1356, 0.9726, 0.0822], ["O", "4a", 0.1542, 0.2028, 0.9781], ["O", "4a", 0.2195, 0.4987, 0.0285], ["O", "4a", 0.2206, 0.0453, 0.2437]], "relaxed_in": "r²SCAN", "starting_structure": "a calculated one from the Materials Project"}, "values": {"host_band_gap_eV": 3.22, "stable_charges": null, "transition_levels": [{"charges": "+2/-1", "above_valence_band_eV": null, "below_conduction_band_eV": null}]}, "ground_state": {"method": "r²SCAN", "program": "our DFT code", "energy_above_hull_meV_per_atom": 0, "magnetic_order": "none"}, "notes_on_the_results": {"notes": ["Charges from +3 to −1 were calculated, in a supercell of 104 atoms whose images lie 9.8 Å apart. There, at one mean-value k-point, away from Γ, VASP relaxed 23 defect structures with PBEsol, and then, with r²SCAN, the best at each charge that the defect held. A relaxation stops, often at its first step in the second functional, once it is predicted to gain under 4 meV more in the first or 8 meV in the second, and that gain is counted. One that runs out of steps may have up to 50 meV left. The size correction (after Kumagai and Oba) uses a static permittivity of 14 to 114 by axis. Of two sites it is on the one that is lowest at a charge of −1, by 0.07 eV in PBEsol. Its other charges were started only there, and on another site its levels may differ.", "VASP then ran HSE06 on five of the defect's structures and on the perfect cell, with the atoms held. Those are the states that were stable in r²SCAN or might become so, with any other spin that lay lowest in PBEsol but that neither of the two could hold, and the hybrid hasn't tested any other charge. The valence-band top is the perfect cell's highest level, moved by r²SCAN's step from its k-point to the true top, and the gap of 3.2 eV is HSE06's by our DFT code. These values leave out spin–orbit coupling, which narrows the ground state's gap by 0.02 eV.", "The study in r²SCAN has these doubts. The closed shell at a charge of +1 came out unstable beside a stable open one, from whose structure it wasn't started. So a lower form or spin of it may have been missed, and its energy and levels aren't settled. That charge may be the lowest in mid-gap, so the energy there isn't settled. The hybrid ran only on its structures, so a level beside a charge of +1 isn't settled here either.", "As the Fermi level rises through the gap, the defect's charge seems to go from +2 to −1. (+2/−1) isn't settled, and came out 1.31 eV above the valence-band top and 1.91 eV below the conduction-band bottom. It takes more than one electron at once (negative U), and there the charge +1 lies 0.26 eV higher and 0 lies 0.97 eV higher.", "Counting from the valence-band top, the study from r²SCAN's energies, in the same gap, has (+2/−1) at 1.26 eV. Not all of that study's levels are settled.", "At a charge of −1, it has 5 O at 1.61 to 1.92 Å, where W had 5 O at 1.72 to 2.00 Å. At a charge of +2, with one unpaired electron and 87% of the atoms' spin on two O, it has 5 O at 1.70 to 1.98 Å, where W had 5 O at 1.72 to 2.00 Å (of which 1 O is now 2.13 Å away), and lies 0.6 Å off the site, and one O atom has moved 1.0 Å off its site, and two O have formed a bond of 1.34 Å.", "At a charge of +2, HSE06 leaves a force of 1.6 eV/Å, net of any in the perfect cell, on an atom, so that state might gain up to some tenths of an eV by relaxing."]}, "run_times": {"this_property": ["Our DFT code, r²SCAN single point (52 atoms, 12 k-points): 44 s on 4 vCPUs (AMD EPYC).", "Our DFT code, HSE06 single point (52 atoms, 18 k-points): 5.4 min on 32 vCPUs (AMD EPYC).", "Our DFT code, r²SCAN single point with band energies (52 atoms, 30 k-points, bands at 4 k-points): 25 s on 16 vCPUs (AMD EPYC).", "Our DFT code, r²SCAN DFPT Γ-point phonons, permittivity and Born charges with their ground state (52 atoms, 30 k-points, further k-points of its own for the field's response): 9.4 min on 16 vCPUs (AMD EPYC).", "pydefect, finite-size charge corrections, 36 runs: 2 to 5 s each on 4 vCPUs, summing to 1.8 min.", "Its runs, timed or not, include those on the perfect crystal, and the semilocal search for the defect's structures."]}}